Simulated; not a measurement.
{"formula": "Cd2ZnS3", "space_group": "Imm2", "property": "phonon spectrum", "method": {"name": "harmonic phonons by finite displacements in r²SCAN", "program": "The DFT code for the forces and phonopy 4.13 for the dynamical matrices, with our own scripts for the force constants, their interpolation and the sums", "known_error": "In our tests of r²SCAN on insulators without moments, the highest optical frequency at Γ, without any longitudinal shift, was typically 1.3% from the measured one (91 crystals) and the entropy at 298 K 1.2% (62), with nine in ten within about 6 and 4%, but one soft polar mode was 30% too low. Those tests had phonopy's usual interpolation, and not this one, which hasn't been tested against measurement. It's least sure for the softest sound waves, which it can make too stiff or too soft, and so for the displacements, above all in layers, chains or molecules."}, "notes": ["The force constants are from frozen waves at 5 distinct wavevectors, on a superlattice that is at least 8 Å across.", "The LO–TO splitting is from Born charges and ε∞ found by perturbation theory with r²SCAN.", "The optical frequencies at Γ are without the shift of the longitudinal modes.", "On a superlattice under 10 Å across the displacements may be off by 5% or more, since it has few of the long waves on which they rest.", "The sums over the modes are given whether or not the crystal survives to each temperature, and leave out anharmonicity and thermal expansion.", "An instability between the calculated wavevectors could be missed, as could a weak one to a uniform strain.", "The Debye temperature is that of a Debye spectrum with the same mean frequency, and can lie far from the usual one, which rests on the sound waves.", "Wavevectors q are in the reciprocal axes of the conventional cell. After ≡ comes the shortest equivalent one.", "The remaining notes are on the crystal's structure and ground state.", "The gap in r²SCAN is typically 20 to 30% too narrow, by our tests."], "structure": {"cell": {"a": 4.013, "b": 12.119, "c": 5.743}, "sites": [["Cd", "4d", 0, 0.3368, 0], ["Zn", "2a", 0, 0, 0.0013], ["S", "2b", 0, 0.5, 0.7219], ["S", "4d", 0, 0.1578, 0.7689]], "relaxed_in": "r²SCAN", "starting_structure": "a calculated one from the Alexandria database"}, "values": {"has_imaginary_modes": false, "highest_frequency_cm-1": 325, "optical_frequencies_at_gamma_cm-1": [52, 71, 83, 90, 151, 157, 235, 244, 245, 262, 268, 273, 296, 310, 313], "highest_longitudinal_frequency_at_gamma_cm-1": 325, "frequencies_at_zone_boundary_cm-1": {"q = (0, 0, 1) ≡ (0, 1, 0)": [38, 40, 54, 62, 69, 69, 103, 123, 171, 244, 244, 259, 264, 277, 285, 296, 313, 320], "q = (0, 1/2, 1/2)": [44, 46, 48, 59, 63, 68, 115, 135, 160, 252, 252, 254, 260, 267, 271, 302, 312, 320], "q = (1/2, 0, 1/2)": [46, 48, 63, 74, 83, 89, 148, 150, 166, 254, 255, 270, 273, 285, 295, 299, 308, 311], "q = (1/2, 1/2, 0)": [57, 57, 59, 73, 75, 89, 138, 151, 171, 262, 265, 276, 279, 282, 293, 298, 304, 308]}, "dispersion_cm-1": {"(ζ, 0, 0)": {"ζ = 0": [0, 0, 0, 52, 71, 83, 90, 151, 157, 244, 245, 262, 268, 273, 296, 304, 310, 313], "ζ = 1/4*": [34, 51, 68, 72, 77, 80, 106, 157, 158, 250, 256, 270, 277, 277, 293, 303, 305, 307], "ζ = 1/2*": [51, 59, 62, 72, 73, 90, 136, 160, 165, 260, 269, 275, 278, 285, 289, 301, 304, 306], "ζ = 3/4*": [42, 50, 55, 65, 70, 93, 127, 139, 159, 258, 261, 266, 273, 283, 283, 294, 307, 313], "ζ = 1": [38, 40, 54, 62, 69, 69, 103, 123, 171, 244, 244, 259, 264, 277, 285, 296, 313, 320]}, "(0, ζ, 0)": {"ζ = 0": [0, 0, 0, 52, 71, 83, 91, 153, 157, 235, 244, 262, 268, 273, 296, 298, 310, 325], "ζ = 1/4*": [12, 20, 30, 52, 71, 80, 88, 149, 161, 235, 246, 259, 271, 272, 294, 298, 310, 324], "ζ = 1/2*": [23, 37, 49, 58, 70, 73, 83, 143, 166, 237, 251, 254, 269, 274, 291, 298, 311, 322], "ζ = 3/4*": [32, 45, 50, 65, 69, 72, 88, 133, 170, 240, 249, 256, 266, 276, 287, 296, 313, 320], "ζ = 1": [38, 40, 54, 62, 69, 69, 103, 123, 171, 244, 244, 259, 264, 277, 285, 296, 313, 320]}, "(0, 0, ζ)": {"ζ = 0": [0, 0, 0, 52, 71, 83, 90, 151, 158, 235, 245, 262, 268, 273, 296, 301, 313, 319], "ζ = 1/4*": [30, 32, 50, 59, 70, 77, 77, 155, 155, 242, 250, 259, 265, 267, 285, 304, 312, 319], "ζ = 1/2*": [44, 47, 47, 58, 59, 68, 111, 145, 154, 252, 253, 254, 260, 269, 269, 303, 312, 320], "ζ = 3/4*": [40, 42, 43, 50, 66, 69, 119, 139, 158, 247, 248, 254, 263, 271, 280, 299, 314, 320], "ζ = 1": [38, 40, 54, 62, 69, 69, 103, 123, 171, 244, 244, 259, 264, 277, 285, 296, 313, 320]}}, "density_of_states": {"bin_width_cm-1": 20, "percent_of_modes": [0, 2, 13, 12, 7, 1, 2, 10, 2, 0, 0, 0, 10, 16, 10, 13, 0]}, "mean_frequency_cm-1": 185, "mean_frequency_by_element_cm-1": {"Cd": 100, "Zn": 143, "S": 256}, "debye_temperature_of_the_mean_frequency_K": 355, "widest_gap_cm-1": 64, "branch_groups": [{"branches": 9, "range_cm-1": [0, 171], "kinetic_energy_percent": {"Cd": 60, "Zn": 28, "S": 13}}, {"branches": 9, "range_cm-1": [235, 325], "kinetic_energy_percent": {"S": 87}}], "zero_point_energy_meV_per_atom": 34.4, "vibrational_free_energy_meV_per_atom": {"50 K": 33, "100 K": 29, "200 K": 9, "298 K": -22, "600 K": -157, "1000 K": -396}, "vibrational_entropy_J_per_K_mol_atoms": {"50 K": 5.3, "100 K": 12.8, "200 K": 25.3, "298 K": 34.1, "600 K": 50.8, "1000 K": 63.3}, "isochoric_heat_capacity_J_per_K_mol_atoms": {"50 K": 7.9, "100 K": 14.4, "200 K": 20.9, "298 K": 23.0, "600 K": 24.4, "1000 K": 24.8}, "isochoric_specific_heat_at_298_K_J_per_g_K": 0.357, "mean_on_site_force_constant_N_per_m": {"Cd": 98, "Zn": 100, "S": 133}, "rms_displacement_along_one_axis_at_298_K_Å": {"Cd": 0.127, "Zn": 0.117, "S": 0.11}, "rms_displacement_along_one_axis_at_0_K_Å": {"Cd": 0.046, "Zn": 0.049, "S": 0.052}, "rms_displacement_by_axis_at_298_K_Å": {"Cd": {"a": 0.127, "b": 0.126, "c": 0.129}, "Zn": {"a": 0.118, "b": 0.113, "c": 0.119}, "S": {"a": 0.11, "b": 0.107, "c": 0.112}}}, "ground_state": {"method": "r²SCAN", "program": "dft", "energy_above_hull_meV_per_atom": 12, "magnetic_order": "none"}, "notes_on_the_results": {"notes": ["For the interpolation, each force constant, apart from the dipoles' part, which is summed by Ewald's method, is shared among its pair's periodic images, with weights that fall as the seventh power of their distance, and the shares are then adjusted to meet Born and Huang's conditions of rotational invariance and zero stress. That leaves the modes at the superlattice's own wavevectors as they were calculated.", "The zone's boundary is listed only where a wave doubles the cell. The softest mode there has 60% of its kinetic energy on Cd, 21% on S and 19% on Zn, and moves the atoms mostly along a.", "The dispersion's lines are in the reciprocal axes of the conventional cell, and run from Γ up to the wave that doubles the primitive cell. A point with * is interpolated, which is least sure for the lowest branches, and can make a real mode imaginary, or an imaginary one real. At ζ = 0 the longitudinal modes have their shift for that direction. On a superlattice under 10 Å across, a low mode with * can be off by half or more, as one was in our test of HfVGe."]}, "run_times": {"this_property": ["r²SCAN single point, 34 runs: from 16 s (6 atoms, 192 k-points) to 50 s (12 atoms, 96 k-points) on 4 vCPUs (AMD EPYC), summing to 17 min.", "r²SCAN single point, 16 runs (12 atoms, 96 k-points): 11 to 14 s each on 16 vCPUs (AMD EPYC), summing to 3.2 min.", "r²SCAN DFPT permittivity and Born charges with their ground state (6 atoms, 120 k-points, 540-point k-mesh for the density and further k-points of its own for the field's response): 31 s on 16 vCPUs (AMD EPYC).", "phonopy, phonon spectrum and thermal properties from given force constants (6 atoms): 2 s on 4 vCPUs (AMD EPYC).", "phonopy, phonon spectrum and thermal properties from given force constants (6 atoms): 11 s on 1 vCPU (Intel Xeon).", "phonopy, phonon density of states from given force constants (6 atoms): 5 s on 1 vCPU (Intel Xeon).", "phonopy, phonon dispersion from given force constants (6 atoms): 1 s on 1 vCPU (Intel Xeon).", "Together these used 2.1 vCPU-hours."]}}